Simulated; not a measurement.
{"formula": "CaMgSb2", "space_group": "Pnma", "property": "Bader charges", "method": {"name": "r²SCAN+rVV10, with Bader's analysis of the density", "program": "our DFT code", "known_error": "In our tests on over 100 crystals, our DFT code's and VASP's mean charges of an element differed by 0.01 e in the median, and by about 0.3 e at most, in perchlorates, where our DFT code's match a calculation with all the electrons."}, "notes": ["Sites are numbered by element in the order of the structure's list, and are given only where an element's atoms differ by 0.05 e or more.", "A Bader charge is not an oxidation state: in a salt it's usually smaller, and in an alloy it also counts how the atoms share the space.", "Our own script averages the atoms' charges, and gives any maximum of the density on a bond between two like atoms of a non-metal or metalloid to those atoms.", "Electrons between the atoms, as in an electride, count as an atom's unless the density has a maximum there.", "The values leave out spin–orbit coupling."], "caution": "The crystal's structure or ground state is in some doubt; see the notes after the results.", "structure": {"cell": {"a": 22.637, "b": 4.392, "c": 4.436}, "sites": [["Ca", "4c", 0.1088, 0.25, 0.2273], ["Mg", "4c", 0.2503, 0.25, 0.7292], ["Sb", "4c", 0.0017, 0.25, 0.7174], ["Sb", "4c", 0.331, 0.25, 0.2291]], "relaxed_in": "r²SCAN+rVV10", "starting_structure": "a calculated one from the Alexandria database"}, "values": {"mean_charges_e": {"Ca": 1.42, "Mg": 1.54, "Sb": -1.48}, "charges_of_unlike_sites_e": {"Sb1": -0.65, "Sb2": -2.3}, "mean_basin_volumes_Å3": {"Ca": 15.5, "Mg": 7.1, "Sb": 43.8}}, "ground_state": {"method": "r²SCAN+rVV10", "program": "our DFT code", "energy_above_hull_meV_per_atom": 43, "magnetic_order": "none"}, "notes_on_the_results": {"notes": ["The remaining notes are on the crystal's structure and ground state.", "The ground state's bands, in r²SCAN+rVV10, touch or overlap only slightly, and that functional can close a real gap."]}, "run_times": {"this_property": ["Our DFT code, r²SCAN+rVV10 single point with Bader charges (16 atoms, 98 k-points): 34 s on 16 vCPUs (Intel Xeon)."]}}